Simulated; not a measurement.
{"formula": "K3U2VTe6", "space_group": "C2/m", "property": "relaxed structure and formation energy", "method": {"name": "r²SCAN+rVV10", "program": "dft", "known_error": "On compounds of Pa to Cm in our tests, with or without rVV10, it missed over 50 measured formation enthalpies by 0.07 to 0.08 eV per atom and 147 volumes by 2.2% on average. Its competing phases and elements may have used any of our builds. Put on one zero, their energies agreed within 0.13 meV per atom in nine of ten, but about one magnetic run in fifty ended in another state."}, "notes": ["A learned potential took the relaxation's first steps, and DFT finished it. No distortion of lower symmetry was looked for, except any that an order of spins or orbitals brings, so the crystal may be unstable against one.", "The values with spin–orbit coupling rest on a further run, with no atom moved and the spins started along c. All the others leave it out. With Pa to Cm we haven't tested the coupling's effect on the formation energy against measurement, and it can differ much between functionals and between programs.", "The hull is built from a list of measured and predicted phases of these elements, in the same method. Most of those were relaxed by a learned potential and then loosely by DFT, which in a few left the potential's cell as it was.", "In our tests the cohesive energies of 22 transition metals missed by 0.4 eV per atom on average, and a compound carries its elements' errors in proportion.", "In our tests the cohesive energies of Th to Cm missed by up to 1 eV per atom.", "A label such as K1 counts that element's sites, in the structure's order.", "The formation energy is relative to bcc K, α-U, bcc V and trigonal Te.", "Our list of phases has no other structure of this formula, so none was compared.", "A partly filled 5f shell has several states in r²SCAN, and a calculation can end in one that is up to 0.1 eV per atom above the lowest, with another gap and another ranking of the magnetic orders.", "The moments on uranium are the spins alone, without the orbital moment, which opposes the spin and is usually as large or larger. The real moments on uranium, and their order, may be quite different, or they may vanish.", "Uranium has no stable isotope, so this crystal is radioactive.", "r²SCAN+rVV10 can choose the wrong magnetic order, or give one to a crystal that really has none."], "caution": "Some of these results are doubtful; see the notes after them.", "values": {"formation_energy_eV_per_atom": -1.125, "energy_above_hull_meV_per_atom": 11, "cohesive_energy_eV_per_atom": 4.02, "band_gap_eV": 0.22, "gap_is_direct": false, "least_direct_gap_eV": 0.23, "density_g_per_cm3": 5.69, "volume_Å3_per_atom": 34.31, "magnetic_order": "ferromagnetic", "kind_of_order_is_decided_in_this_method": false, "net_moment_μB_per_formula_unit": 8.0, "formation_energy_with_spin_orbit_eV_per_atom": -1.113, "band_gap_with_spin_orbit_eV": 0.25, "dimensions_of_bonding": 3, "is_polar": false, "nearest_neighbours_Å": {"V–Te": 2.94, "U–Te": 3.1, "K–Te": 3.44}, "neighbours": {"K1": "6 Te (4 at 3.44 and 2 at 3.59 Å) [KTe₆ octahedron, angles 74 to 106°]", "K2": "6 Te (2 at 3.44, 2 at 3.48 and 2 at 3.54 Å) [KTe₆ octahedron, angles 75 to 102°]", "U": "6 Te (2 at 3.10, 2 at 3.11 and 2 at 3.14 Å) [UTe₆ octahedron, angles 83 to 94°]", "V": "6 Te (4 at 2.94 and 2 at 2.97 Å) [VTe₆ octahedron]", "Te1": "1 V at 2.97 Å, 2 U at 3.11 Å and 3 K (2 at 3.48 and 1 at 3.59 Å)", "Te2": "1 V at 2.94 Å, 2 U at 3.10 and 3.14 Å and 3 K (2 at 3.44 and 1 at 3.54 Å)"}, "lowest_mixture_of_other_formulas": [{"formula": "K2UTe3", "space_group": "C2/m", "share_of_atoms": 0.5, "formation_energy_eV_per_atom": -1.228, "structure_is_from": "the Materials Project"}, {"formula": "KUTe2", "space_group": "R-3m", "share_of_atoms": 0.333, "formation_energy_eV_per_atom": -1.249, "structure_is_from": "Alexandria"}, {"formula": "VTe", "space_group": "P6_3/mmc", "share_of_atoms": 0.167, "formation_energy_eV_per_atom": -0.633, "structure_is_from": "the Materials Project"}], "energy_above_that_mixture_meV_per_atom": 11}, "structure": {"cell": {"a": 7.725, "b": 13.135, "c": 8.504, "beta": 107.42}, "sites": [["K", "2a", 0, 0, 0], ["K", "4g", 0, 0.3284, 0], ["U", "4h", 0, 0.1674, 0.5], ["V", "2d", 0, 0.5, 0.5], ["Te", "4i", 0.2517, 0, 0.7071], ["Te", "8j", 0.2264, 0.342, 0.708]], "relaxed_in": "r²SCAN+rVV10", "before_relaxation": {"source": "a calculated one from the Alexandria database", "space_group": "C2/m", "cell": {"a": 7.591, "b": 13.158, "c": 8.671, "beta": 107.07}, "sites": [["K", "2a", 0, 0, 0], ["K", "4g", 0, 0.3274, 0], ["U", "4h", 0, 0.1658, 0.5], ["V", "2d", 0, 0.5, 0.5], ["Te", "4i", 0.2554, 0, 0.705], ["Te", "8j", 0.2243, 0.343, 0.7028]]}}, "notes_on_the_results": {"notes": ["Through its 6 Te, U shares edges with 3 U and 3 V. Through its 6 Te, V shares edges with 6 U. That count leaves out K.", "The magnetic order is undecided, since the lowest states are too close to rank with confidence.", "The band gap is indirect, from the zone-boundary point k = (0, 1, 0.5) to a point near k = (0, 0.71, 0). Both edges of the gap belong to the majority spin. The least direct gap within one spin lies at the zone-boundary point k = (0, 1, 0.5). Here k is in the reciprocal axes of the conventional cell.", "Spin–orbit coupling changes the gap by at most a third, and on average narrows the direct gaps by under a third of the least one, so the bands are taken not to be inverted by it.", "A run with spin–orbit coupling can settle in several states, so it was started both afresh and from the saved density of a run without the coupling. The start from the density gives the values with the coupling, since it ended 21 meV per uranium atom below the fresh start, which had a gap of 0.19 eV. These starts can't rule out a still lower state. Each run that read the density was on the DFT code, and its time includes a repeat of the run that saved it.", "Calculated moments can open a gap as narrow as this crystal's in one that is really a metal, as r²SCAN's do in TaSe₂, though a real gap may also be wider."]}, "run_times": {"relaxation_and_ground_state": ["The learned potential PET-OMat, first guess at the structure, which DFT may not use (12 atoms): 9 s on 4 vCPUs (Intel Xeon).", "r²SCAN+rVV10 single point, 4 runs (12 atoms, spin-polarised): from 89 s to 11 min (both of those: 30 k-points, light settings) on 4 vCPUs (Intel Xeon), summing to 30 min.", "r²SCAN+rVV10 single point, 15 runs (spin-polarised): from 28 s (12 atoms, 36 k-points, light settings) to 38 min (24 atoms, 50 k-points) on 16 vCPUs (Intel Xeon), summing to 2.2 h.", "r²SCAN+rVV10 single point, 2 runs (24 atoms, 147 k-points, spin-polarised): 38 to 57 min each on 32 vCPUs (Intel Xeon).", "r²SCAN+rVV10 relaxation, with its SCF unconverged, 3 runs (spin-polarised): from 2.4 min (12 atoms, 48 k-points) to 13 min (24 atoms, 50 k-points) on 16 vCPUs (Intel Xeon), summing to 28 min.", "r²SCAN+rVV10 relaxation (12 atoms, 48 k-points, spin-polarised, 6 steps): 13 min on 16 vCPUs (Intel Xeon).", "r²SCAN+rVV10 relaxation, 2 runs (24 atoms, spin-polarised): 30 min (32 k-points, 6 steps) and 48 min (50 k-points, 5 steps) on 32 vCPUs (Intel Xeon).", "r²SCAN+rVV10 single point (12 atoms, 30 k-points, light settings): 13 s on 4 vCPUs (Intel Xeon).", "r²SCAN+rVV10 single point, 2 runs (24 atoms, 18 k-points, spin-polarised, light settings): 26 to 36 s each on 16 vCPUs (Intel Xeon).", "r²SCAN+rVV10 single point with band energies, 4 runs (12 atoms, spin-polarised): from 4.0 min (100 k-points, bands at 17 k-points) to 11 min (100 k-points, bands at 121 k-points) on 16 vCPUs, summing to 27 min.", "r²SCAN+rVV10+SOC single point with band energies, 2 runs (12 atoms, 30 k-points): 7.9 min (bands at 16 k-points) and 22 min (with a search for the band edges over many further k-points) on 16 vCPUs.", "r²SCAN+rVV10+SOC single point with band energies, 2 runs (12 atoms, 30 k-points): 29 min (bands at 16 k-points) and 2.6 h (with a search for the band edges over many further k-points) on 4 vCPUs (Intel Xeon).", "Together these used 168 vCPU-hours."]}}